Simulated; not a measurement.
{"formula": "In4Ge", "space_group": "C2/m", "property": "optical response and colour of a metal", "method": {"name": "r²SCAN", "program": "dft", "known_error": "In our tests on 21 metals, its reflectance near 633 nm missed the measured one by 4 percentage points in the median, but by 19 to 28 in copper, TiN and AuAl₂, and in an earlier test by 38 in VN."}, "notes": ["The spectrum is that of independent particles, without local fields or spin–orbit coupling. The free electrons' damping isn't calculated, but taken as 0.1 eV. The transitions between bands are smeared by 0.1 eV, and their lifetimes, which would smooth peaks and dips, are left out.", "A reflectance is a flat surface's at normal incidence, and the colour is that of its mirror reflection in daylight. They and ε are means over polarisations. The film is free-standing and has that mean ε, and the sunlight is AM1.5G. The sphere is far smaller than the wavelength, and a value for a range is a mean over photon energy.", "The lowest plasmon is taken as the first energy at which ε₁ rises through zero with an ε₂ under 2, or under 5 if that zero is sharp. The strongest peak of energy loss can lie far higher. Over 8 eV ε₁ often grazes zero, so the plasmon can be many eV wide, and another zero could have counted. Its energy hasn't been tested against measurement."], "caution": "The crystal's structure or ground state is in some doubt; see the notes after the results.", "structure": {"cell": {"a": 5.563, "b": 3.271, "c": 13.84, "beta": 90.82}, "sites": [["In", "4i", 0.1638, 0.5, 0.6023], ["In", "4i", 0.3417, 0, 0.176], ["Ge", "2a", 0, 0, 0]], "relaxed_in": "r²SCAN", "starting_structure": "a guess, made by putting other elements into another crystal's structure, and relaxing or resizing it with learned potentials"}, "values": {"unscreened_plasma_energy_of_free_electrons_eV": 8.57, "least_unscreened_plasma_energy_over_polarisations_eV": 8.14, "polarisation_of_plasmon_and_onset": "none, as they are those of the mean ε", "lowest_plasmon_eV": 11.95, "interband_onset_eV": null, "reflectance_percent": {"450 nm": 85, "550 nm": 83, "633 nm": 83, "650 nm": 82}, "permittivity_at_633_nm": {"ε1": -35, "ε2": 27}, "interband_ε2": {"0.5 eV": 102, "0.75 eV": 105, "1 eV": 59, "1.25 eV": 43, "1.5 eV": 37, "2 eV": 25, "3 eV": 8.2, "5 eV": 1.3}, "plasmonic_quality_−ε1/ε2_at_633_nm": 1.3, "colour_CIELAB": {"L*": 93, "a*": 0, "b*": -1, "C*": 1}, "sunlight_absorbed_by_an_opaque_piece_percent": 15, "daylight_through_a_10_nm_film_percent": 12, "width_of_hyperbolic_range_eV": 0.0, "absorption_of_a_small_sphere_in_water_um2_per_um3": {"400 to 700 nm": 5.2, "700 to 1350 nm": 1.6}, "mean_interband_ε2_from_800_to_2500_nm": 68}, "ground_state": {"method": "r²SCAN", "program": "dft", "energy_above_hull_meV_per_atom": 129, "magnetic_order": "none"}, "notes_on_the_results": {"notes": ["The free electrons' plasma energy is 8.57 eV (8.8 along a, 8.8 along b and 8.1 perpendicular to the ab plane). With the transitions between bands, the lowest plasmon lies at 11.95 eV, where the mean ε₁ rises through zero and ε₂, with the free electrons' part, is 0.14.", "The mean ε₂ of the transitions between bands is already over 1 at 0.3 eV, the lowest energy that is looked at, so no onset is given. A clear window, in which it stays under 1 just above the plasmon, is looked for only where the plasmon lies under 5 eV.", "At 633 nm, depending on the polarisation, the reflectance runs from 77 to 86%, a contrast of 8 points by the unrounded values.", "The absorption of a small sphere of it in water has no strong, clear peak between 0.5 and 5 eV, but rises to 60 μm² per μm³ by 5 eV. The sphere's plasmon needs ε₁ near −3.5 and a small ε₂.", "The remaining notes are on the crystal's structure and ground state.", "The crystal's relaxation moved far from the starting structure.", "Started from a learned potential's guess instead, DFT relaxes the crystal into another form, with space group C2/m and 25.28 Å³ per atom, which is 40 meV per atom lower, and which the energy above the hull doesn't count."]}, "run_times": {"this_property": ["r²SCAN single point with independent-particle optics (5 atoms, 480 k-points, 36 empty bands): 24 min on 4 vCPUs (AMD EPYC)."]}}